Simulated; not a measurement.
{"formula": "Na3NdSc2Te6", "space_group": "C2/m", "property": "doping limits", "method": {"name": "r²SCAN+rVV10 supercells of the charged native defects, at one k-point, corrected for their size, and set against HSE06's band edges", "program": "VASP 6.6.1, with our DFT code for the band edges and the permittivity, and pydefect 0.10.1 for the correction", "known_error": "Where two crystals' limits differed by 0.75 eV or more, the one with the lower value had reached the higher measured carrier density in 26 of 26 p-type pairs, mostly against three oxides, and 36 of 47 n-type ones, and in wide gaps the limits can be too hopeful by 0.7 eV or more."}, "notes": ["The limits are from vacancies of Na, Nd, Sc and Te; interstitial Na, Nd, Sc and Te; the antisites Te on Na, Te on Nd, Te on Sc, Na on Te, Nd on Te, Nd on Na, Sc on Te, Sc on Na, Na on Nd and Na on Sc. Net charges are in brackets, with any spin. With its electrons paired, each is taken at its usual charges, or, if it has none, at growing charges of both signs, up to one that is too great for it, and beyond 4 only as far as its ions' full charges lead. Unpaired electrons are tried where one of those states has a level for them. A listed state needn't be the defect's stable one anywhere in the gap, and at a high charge may include carriers that the host traps beside it. The supercell has 48 atoms, and its images lie 11.7 Å apart. There, at one mean-value k-point, away from Γ, VASP relaxed 125 defect structures with PBEsol, and then, with r²SCAN+rVV10, each defect's best at each charge that it held. A relaxation stops, often at its first step in the second functional, once it is predicted to gain under 4 meV more in the first or 8 meV in the second, and that gain is counted. One that runs out of steps may have up to 50 meV left. The size correction (after Kumagai and Oba) uses a static permittivity of 10.4 to 19.8 by axis.", "A limit is the Fermi level at which the first of these native defects costs nothing, and says nothing of whether a dopant dissolves or is shallow.", "The remaining notes are on the crystal's structure and ground state.", "Nd is calculated as trivalent, with its 4f electrons held in the core, so their moment and levels are left out. Its PAW file is pslibrary's, regenerated with an added f projector that was set by agreement with VASP.", "Without spin–orbit coupling, a narrow gap in r²SCAN+rVV10 of a compound of Sb, Te, Hg or Tl can be too wide as well as too narrow.", "With spin–orbit coupling a gap in r²SCAN+rVV10 is usually too narrow, so it needn't be nearer the real one than the gap without.", "The ground state's values with spin–orbit coupling are our DFT code's without it, plus the changes that VASP finds in r²SCAN, since our DFT code can't add it with our PAW files that hold 4f electrons in the core."], "caution": "The crystal's structure or ground state is in some doubt; see the notes after the results.", "structure": {"cell": {"a": 7.481, "b": 12.965, "c": 7.824, "beta": 108.7}, "sites": [["Na", "2a", 0, 0, 0], ["Na", "4g", 0, 0.3402, 0], ["Nd", "2d", 0, 0.5, 0.5], ["Sc", "4h", 0, 0.1679, 0.5], ["Te", "4i", 0.2237, 0, 0.7283], ["Te", "8j", 0.2468, 0.1761, 0.2702]], "relaxed_in": "r²SCAN+rVV10", "starting_structure": "a calculated one from the Alexandria database"}, "values": {"host_band_gap_eV": 1.52, "p_type_limit_above_valence_band_eV": -0.1, "n_type_limit_below_conduction_band_eV": -0.3, "growth_for_these_limits": "the best for each doping"}, "ground_state": {"method": "r²SCAN+rVV10", "program": "our DFT code", "energy_above_hull_meV_per_atom": 12, "magnetic_order_without_4f_moments": "none"}, "notes_on_the_results": {"notes": ["Aligned by the mean electrostatic potential, HSE06's valence-band top lies 0.20 eV below r²SCAN+rVV10's, and its conduction-band bottom 0.22 eV above r²SCAN+rVV10's, whose gap is 1.10 eV with the supercell's settings. These values leave out spin–orbit coupling, which narrows the ground state's gap by 0.28 eV. The 4f electrons of Nd are held in the core, so any band edge, level or trapping that they would bring is left out. The chemical potentials are bounded by the crystal's competing phases, calculated in our DFT code with r²SCAN+rVV10 at 0 K. Any lower form of its own formula is ignored. These energies put the crystal 12 meV per atom above its competing phases of other formulas, which is within the functional's error, so it is taken as level with them, which narrows the chemical potentials' range or fixes them.", "p-type limit: −0.10 eV, counted from the valence-band top into the gap, and so inside the band. Only with the Fermi level there would Te on Nd (+) and Nd on Na (2+) cost nothing. By HSE06's edges that is too near the edge to tell whether p-type doping is hindered. This is with chemical potentials, counted from the elements at 0 K, of −1.58 eV for Na, −4.44 eV for Nd, −3.76 eV for Sc and −0.15 eV for Te, in equilibrium with solid NaNdTe₂ (structure by analogy), solid NaScTe₂ (structure by analogy) and solid Na₂Te from the Materials Project. The limit depends on how stable solid NaNdTe₂ really is, for which only a predicted structure was used.", "In that growth, with the Fermi level at the valence-band top, the formation energies, in the order in which the donors would pin it, are 0.10 eV for Te on Nd (+), 0.20 eV for Nd on Na (2+), 0.44 eV for Sc on Na (2+), 0.26 eV for Te on Sc (+), 1.46 eV for Te on Na (3+), 1.33 eV for the Te vacancy (2+), 1.54 eV for Te on Na (2+, spin 1/2), 2.36 eV for interstitial Sc (3+), 2.47 eV for Na on Te (3+), 0.89 eV for interstitial Na (+), 3.65 eV for interstitial Nd (3+), 6.12 eV for Nd on Te (5+), 6.33 eV for Sc on Te (5+), 1.42 eV for Te on Na (+), 5.73 eV for Sc on Te (4+, spin 1/2), 2.89 eV for interstitial Sc (2+, spin 1/2), 5.86 eV for Nd on Te (4+, spin 1/2), 3.00 eV for Na on Te (2+, spin 1/2), 6.23 eV for Sc on Te (3+), 6.53 eV for Nd on Te (3+, spin 1), 6.23 eV for Sc on Te (2+, spin 1/2), 6.65 eV for Nd on Te (2+, spin 1/2), 3.94 eV for Na on Te (+), 7.15 eV for Sc on Te (+, spin 1) and 8.48 eV for Nd on Te (+). Where a defect costs more at a greater charge, by these energies it never takes that charge with the Fermi level in the gap. For a lower form of Sc on Te (5+) there is only a rough estimate from PBEsol, by which it would pin the Fermi level later. Te on Nd (+) has 6 Te at 3.01 Å, where Nd had 6 Te at 3.14 Å.", "n-type limit: −0.30 eV, counted from the conduction-band bottom into the gap, and so inside the band. Only with the Fermi level there would Na on Nd (2−) cost nothing. This is with chemical potentials, counted from the elements at 0 K, of −0.45 eV for Na, −1.06 eV for Nd, −0.38 eV for Sc and −2.40 eV for Te, in equilibrium with solid NaNdTe₂ (structure by analogy), solid NaScTe₂ (structure by analogy), solid Na₂Te from the Materials Project and solid Na₃Nd₅Te₈ from Alexandria. The limit depends on how stable solid NaNdTe₂ and solid Na₃Nd₅Te₈ really are, for which only a predicted structure was used.", "In that growth, with the Fermi level at the conduction-band bottom, the formation energies, in the order in which the acceptors would pin it, are 0.61 eV for Na on Nd (2−), 0.69 eV for Na on Sc (2−), 2.36 eV for the Nd vacancy (3−), 2.39 eV for the Sc vacancy (3−), 0.82 eV for the Na vacancy (−), 4.38 eV for Te on Na (3−), 5.44 eV for Te on Sc (3−), 5.91 eV for Te on Nd (3−), 4.32 eV for interstitial Te (2−), 4.78 eV for Te on Na (2−, spin 1/2), 6.01 eV for Te on Sc (2−, spin 1/2), 6.36 eV for Te on Nd (2−, spin 1/2), 4.12 eV for Te on Na (−), 6.47 eV for Te on Sc (−) and 6.52 eV for Te on Nd (−). Where a defect costs more at a greater charge, by these energies it never takes that charge with the Fermi level in the gap. Na on Nd (2−) has 6 Te at 3.15 Å, where Nd had 6 Te at 3.14 Å.", "Te on Nd (3+), Te on Nd (2+), Te on Sc (3+) and Te on Sc (2+) are left out, since each doesn't hold that charge here, and takes electrons from the valence band or from distant atoms. The Te vacancy (2−), the Te vacancy (−), interstitial Te (−), Te on Nd (5−), Te on Nd (4−), Te on Sc (5−), Te on Sc (4−), Na on Te (−), Nd on Te (−) and Sc on Te (−) are left out, since each doesn't hold that charge here, and gives electrons to the conduction band or to distant atoms. Whether a defect holds a charge was tested only in PBEsol or r²SCAN, so a state that is left out might be held with the Fermi level between r²SCAN's band edge and HSE06's. Both limits lie beyond r²SCAN's own band edges, so such a state could pin the Fermi level sooner. A hole or an electron in a wide orbital that is made of a band's own states is taken to move with that band's edge from r²SCAN to HSE06. The formation energies above include that change, which is 0.44 eV for Nd on Te (+), 0.22 eV for Nd on Te (3+, spin 1) and 0.22 eV for Te on Na (2−, spin 1/2).", "The remaining notes are on the crystal's structure and ground state.", "The ground state's band edges weren't searched for again with spin–orbit coupling, so its gap with that may be too wide."]}, "run_times": {"this_property": ["Our DFT code, r²SCAN single point, 2 runs (12 atoms): 13 s (3×3×3 k-mesh) and 31 s (108 k-points) on 4 vCPUs (Intel Xeon).", "Our DFT code, r²SCAN single point with band energies (12 atoms, 3×3×3 k-mesh, bands at 69 k-points): 12 s on 16 vCPUs (Intel Xeon).", "Our DFT code, r²SCAN single point with band energies, 3 runs (12 atoms): from 18 s (3×3×3 k-mesh, bands at 15 k-points) to 25 s (3×3×3 k-mesh, bands at 32 k-points) on 4 vCPUs (Intel Xeon), summing to 62 s.", "Our DFT code, HSE06 single point with band energies (12 atoms, 45 k-points, bands at 4 k-points): 3.9 min on 16 vCPUs (Intel Xeon).", "Our DFT code, r²SCAN DFPT Γ-point phonons, permittivity and Born charges with their ground state (12 atoms, 45 k-points, 96-point k-mesh for the field's response in a reduced basis): 13 min on 16 vCPUs (AMD EPYC).", "Our DFT code, r²SCAN DFPT permittivity and Born charges with their ground state (12 atoms, 180 k-points, 640-point k-mesh for the field's response in a reduced basis): 23 min on 16 vCPUs (Intel Xeon).", "pydefect, finite-size charge corrections, 168 runs: 2 to 6 s each on 4 vCPUs, summing to 7.5 min.", "Its runs, timed or not, include those on the perfect crystal, and any on an element, but not those behind its hull of competing phases."]}}